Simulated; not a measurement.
{"formula": "Hf2NbGe6", "space_group": "C222", "property": "optical response and colour of a metal", "method": {"name": "r²SCAN", "program": "dft", "known_error": "In our tests on 21 metals, its reflectance near 633 nm missed the measured one by 4 percentage points in the median, but by 19 to 28 in copper, TiN and AuAl₂, and in an earlier test by 38 in VN."}, "notes": ["The spectrum is that of independent particles, without local fields or spin–orbit coupling. The free electrons' damping isn't calculated, but taken as 0.1 eV. The transitions between bands are smeared by 0.1 eV, and their lifetimes, which would smooth peaks and dips, are left out.", "A reflectance is a flat surface's at normal incidence, and the colour is that of its mirror reflection in daylight. They and ε are means over polarisations. The film is free-standing and has that mean ε, and the sunlight is AM1.5G. The sphere is far smaller than the wavelength, and a value for a range is a mean over photon energy.", "The lowest plasmon is taken as the first energy at which ε₁ rises through zero with an ε₂ under 2, or under 5 if that zero is sharp. The strongest peak of energy loss can lie far higher. Over 8 eV ε₁ often grazes zero, so the plasmon can be many eV wide, and another zero could have counted. Its energy hasn't been tested against measurement."], "structure": {"cell": {"a": 5.046, "b": 8.781, "c": 6.929}, "sites": [["Hf", "4k", 0.25, 0.25, 0.6655], ["Nb", "2a", 0, 0, 0], ["Ge", "4g", 0, 0.3339, 0], ["Ge", "8l", 0.2443, 0.4197, 0.3294]], "relaxed_in": "r²SCAN", "starting_structure": "a calculated one from the Alexandria database"}, "values": {"unscreened_plasma_energy_of_free_electrons_eV": 4.54, "least_unscreened_plasma_energy_over_polarisations_eV": 4.32, "polarisation_of_plasmon_and_onset": "none, as they are those of the mean ε", "lowest_plasmon_eV": 18.65, "interband_onset_eV": null, "reflectance_percent": {"450 nm": 59, "550 nm": 56, "633 nm": 58, "650 nm": 58}, "permittivity_at_633_nm": {"ε1": 4.9, "ε2": 29}, "interband_ε2": {"0.5 eV": 47, "0.75 eV": 33, "1 eV": 31, "1.25 eV": 29, "1.5 eV": 31, "2 eV": 29, "3 eV": 21, "5 eV": 15}, "colour_CIELAB": {"L*": 80, "a*": 1, "b*": -1, "C*": 2}, "sunlight_absorbed_by_an_opaque_piece_percent": 41, "daylight_through_a_10_nm_film_percent": 15, "width_of_hyperbolic_range_eV": 0.0, "absorption_of_a_small_sphere_in_water_um2_per_um3": {"400 to 700 nm": 9.6, "700 to 1350 nm": 3.9}, "mean_interband_ε2_from_800_to_2500_nm": 32}, "ground_state": {"method": "r²SCAN", "program": "dft", "energy_above_hull_meV_per_atom": 50, "magnetic_order": "none"}, "notes_on_the_results": {"notes": ["The free electrons' plasma energy is 4.54 eV (4.6 along a, 4.7 along b and 4.3 along c). The mean ε₁ first rises through zero at 0.86 eV, but with an ε₂ of 35 that is too damped to count as a plasmon. The lowest zero that is sharp, or has little loss, is the plasmon at 18.65 eV.", "The mean ε₂ of the transitions between bands is already over 1 at 0.3 eV, the lowest energy that is looked at, so no onset is given. A clear window, in which it stays under 1 just above the plasmon, is looked for only where the plasmon lies under 5 eV.", "At 633 nm, by axis, ε is 1.9 + 31i along a, −0.74 + 32i along b and 13 + 25i along c. Depending on the polarisation, it reflects 60% along a, 61% along b and 52% along c, a contrast of 9 points.", "The absorption of a small sphere of it in water has no strong, clear peak between 0.5 and 5 eV, but rises to 35 μm² per μm³ by 5 eV. The sphere's plasmon needs ε₁ near −3.5 and a small ε₂.", "From 2.32 eV to 3.75 eV, ε₁ is negative for one polarisation and positive for another, and that is the widest of several such stretches. But to count as hyperbolic it has to be larger in size than ε₂ in both, and no such range is 0.05 eV wide. Within that stretch it comes nearest at 2.69 eV, where ε is −0.93 + 25i along a, −4.2 + 23i along b and 5.7 + 32i along c."]}, "run_times": {"this_property": ["r²SCAN single point with independent-particle optics (9 atoms, 400 k-points, 200-point k-mesh for the optics, 137 bands, k·p interpolation between the k-points): 1.7 min on 4 vCPUs (AMD EPYC)."]}}